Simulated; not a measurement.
{"formula": "C12H13ClO", "space_group": "Cc", "property": "effective masses", "method": {"name": "r²SCAN+rVV10 without spin–orbit coupling or phonons, as the bare bands' conductivity masses, averaged over each edge's carriers at 300 K", "program": "The DFT code and BoltzTraP2 26.3.1"}, "notes": ["A carrier's mass is the harmonic mean over directions.", "The distance to the next band is the least at one k-point, among the states within 0.1 eV of the edge.", "Coordinates of k are in the reciprocal axes of the conventional cell.", "The remaining notes are on the crystal's structure and ground state.", "In a crystal of molecules, the gap in r²SCAN+rVV10 was typically 35 to 45% narrower than by G₀W₀ in our tests."], "values": {"electron_mass_mₑ": 6.0, "electron_masses_by_direction_mₑ": {"at 3° from c": 3.5, "at 3° from the normal to the bc plane": 9.3, "along b": 9.5}, "electron_density_of_states_mass_mₑ": 6.8, "effective_density_of_conduction_states_at_300_K_per_cm3": 4.4e+20, "conduction_bottom_at": "near k = (0.46, 0.89, −0.43)", "distance_to_the_next_conduction_band_eV": 0.0, "hole_mass_mₑ": 7.5, "hole_masses_by_direction_mₑ": {"at 10° from the normal to the ab plane": 4.2, "at 10° from a": 7.0, "along b": 42}, "hole_density_of_states_mass_mₑ": 7.7, "effective_density_of_valence_states_at_300_K_per_cm3": 5.4e+20, "valence_top_at": "near k = (0.46, 0.89, −0.43)", "distance_to_the_next_valence_band_eV": 0.0}, "structure": {"cell": {"a": 11.262, "b": 18.652, "c": 5.808, "beta": 119.13}, "sites": [["C", "4a", 0, 0.0656, 0], ["C", "4a", 0.0373, 0.1376, 0.6182], ["C", "4a", 0.0486, 0.3235, 0.7914], ["C", "4a", 0.0661, 0.4268, 0.5251], ["C", "4a", 0.1296, 0.0815, 0.0421], ["C", "4a", 0.1318, 0.3593, 0.6826], ["C", "4a", 0.1491, 0.1166, 0.8517], ["C", "4a", 0.221, 0.316, 0.619], ["C", "4a", 0.2877, 0.3536, 0.8349], ["C", "4a", 0.3469, 0.2418, 0.4995], ["C", "4a", 0.3884, 0.4138, 0.2641], ["C", "4a", 0.4047, 0.3767, 0.0708], ["H", "4a", 0.026, 0.3614, 0.909], ["H", "4a", 0.0526, 0.1654, 0.4709], ["H", "4a", 0.0431, 0.4649, 0.6411], ["H", "4a", 0.1017, 0.2776, 0.9147], ["H", "4a", 0.1329, 0.4528, 0.4636], ["H", "4a", 0.2512, 0.1266, 0.8858], ["H", "4a", 0.2866, 0.4254, 0.2296], ["H", "4a", 0.3273, 0.2046, 0.3415], ["H", "4a", 0.3955, 0.2139, 0.6889], ["H", "4a", 0.4108, 0.286, 0.5012], ["H", "4a", 0.4511, 0.1955, 0.1316], ["H", "4a", 0.4696, 0.0854, 0.8486], ["H", "4a", 0.4869, 0.4623, 0.6496], ["O", "4a", 0.2157, 0.2686, 0.4454], ["Cl", "4a", 0.27, 0.056, 0.3361]], "relaxed_in": "r²SCAN+rVV10", "starting_structure": "a measured one from the Crystallography Open Database"}, "ground_state": {"method": "r²SCAN+rVV10", "program": "dft", "energy_above_hull_meV_per_atom": 256, "magnetic_order": "none"}, "notes_on_the_results": {"on_the_method": {"known_error": "We have no test on crystals of molecules or on bands as narrow as its electrons' and holes', whose masses depend strongly on the functional, and whose real carriers often hop as small polarons."}}, "run_times": {"this_property": ["r²SCAN+rVV10 single point with band energies, 6 runs (54 atoms, 24 k-points): from 9 s (bands at 2 k-points) to 1.9 min (bands at 320 k-points) on 16 vCPUs (AMD EPYC), summing to 5.7 min.", "BoltzTraP2, band interpolation and Boltzmann transport (54 atoms, 6 bands, 334 irreducible k-points): 4 s on 4 vCPUs (AMD EPYC).", "Together these used 92 vCPU-minutes."]}}